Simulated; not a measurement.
{"formula": "As2O3", "space_group": "P2_1/c", "property": "the gap and the moments in a hybrid functional", "method": {"name": "a hybrid functional, starting from the crystal as relaxed in r²SCAN+rVV10", "program": "dft", "settings": {"hybrid": "B3LYP"}, "run_in": "B3LYP", "as_run": ["The DFT code calculated the crystal as relaxed in r²SCAN+rVV10, with no atom moved, in B3LYP, which has 20% exact exchange at every range, with parameters fitted to molecules."], "in_general": "Bands and any moments are made self-consistent in the hybrid from the ground state's magnetic order, with atoms held and without spin–orbit coupling. The less a crystal screens, the more exact exchange it needs. In our tests against 125 nonmagnetic solids' measured gaps, HSE06 was mostly nearer where PBE0 gave under 5 eV, which averaged 0.5 too wide. PBE0 was nearer above. Beyond 6.5 eV both fell short. The DFT code gives the levels and the moments, and our own scripts find the band edges among them."}, "notes": ["The DFT code calculated the crystal as relaxed in r²SCAN+rVV10, with no atom moved, in B3LYP, which has 20% exact exchange at every range, with parameters fitted to molecules."], "values": {"band_gap_by_B3LYP_in_eV": 5.47}, "structure": {"cell": {"a": 4.525, "b": 12.846, "c": 6.68, "beta": 127.92}, "sites": [["As", "4e", 0.1551, 0.1481, 0.1493], ["As", "4e", 0.2852, 0.099, 0.7412], ["O", "4e", -0.0005, 0.5998, 0.6564], ["O", "4e", 0.1408, 0.2177, 0.5678], ["O", "4e", 0.313, 0.6399, 0.4491]], "relaxed_in": "r²SCAN+rVV10", "starting_structure": "a measured one from the Crystallography Open Database"}, "notes_on_the_results": {"notes": ["Band gap (B3LYP): 5.47 eV, indirect, from a point near k = (0.08, 0, 0.09) to a point near k = (0.37, 0, −0.62). The least direct gap is 5.67 eV, at a point near k = (0.32, 0, −0.6). r²SCAN+rVV10's own gap is 4.20 eV, and its least direct gap is 4.36 eV. Here k is in the reciprocal axes of the conventional cell."]}, "run_times": {"this_calculation": ["B3LYP single point with band energies (20 atoms, 16 k-points, bands at 9 k-points): 3.0 min on 16 vCPUs (Intel Xeon)."]}}